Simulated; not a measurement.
{"material": "amorphous Si₅₅Y₄₀B₅ oxynitride with 43% N", "nominal_atomic_percent": {"B": 2.03, "N": 25.53, "O": 33.84, "Si": 22.35, "Y": 16.25}, "how_its_cells_were_made": "The learned potential PET-MAD-S 1.6 cooled 6 melts of about 100 atoms (starting temperature 4100 to 4500 K) at 110 to 120 K/ps, with its pressure corrected to DFT's, to 45% of their starting temperature, and then to 300 K in a few ps. VASP, in r²SCAN+rVV10 without spin, then relaxed each glass's atoms and volume at 0 K. Springs kept the hot anions from pairing. So fast a quench leaves more disorder than a real glass has, and the composition may really crystallise or unmix.", "caution": "Some of these results are doubtful; see the notes after them.", "cell": "Number 1 of 6. One cell's values scatter about the glass's.", "atoms_in_the_cell": {"B": 2, "N": 26, "O": 34, "Si": 23, "Y": 16}, "structure": {"method": "A learned potential's quench, last relaxed in r²SCAN+rVV10 by our DFT code.", "cubic_cell_side_angstrom": 11.078, "positions_angstrom": {"B": [[5.63, 1.37, 4.29], [0.98, 3.2, 3.09]], "N": [[2.14, 6.52, 9.4], [8.15, 2.91, 2.21], [7.32, 5.87, 2.43], [9.69, 2.67, 10.9], [5.78, 2.63, 3.87], [0.87, 1.18, 0.8], [5.61, 0.12, 4.67], [10.07, 4.83, 1.38], [7.69, 4.55, 10.94], [5.59, 6.07, 0.07], [3.16, 0.12, 2.23], [8.61, 7.42, 6.16], [3.34, 9.48, 9.01], [6.62, 8.26, 4.14], [0.95, 9.69, 3.56], [7.79, 4.76, 5.72], [9.06, 8.98, 9.29], [5.06, 4.63, 7.88], [10.1, 7.15, 3.67], [4.76, 6.73, 2.74], [2.11, 2.97, 2.33], [8.62, 10.54, 0.76], [5.72, 1.79, 9.88], [0.73, 6.92, 0.7], [11.03, 3.57, 3.81], [3.52, 8.05, 0.37]], "O": [[5.96, 0.75, 7.3], [9.88, 6.18, 10.0], [4.85, 10.52, 0.16], [9.15, 7.49, 0.83], [3.52, 9.28, 3.82], [0.71, 9.56, 8.06], [0.01, 0.31, 5.7], [1.31, 2.57, 6.22], [9.53, 10.71, 3.56], [3.52, 6.58, 6.51], [4.06, 4.29, 5.38], [2.64, 3.93, 9.96], [6.27, 7.16, 6.59], [2.39, 0.18, 7.03], [6.55, 8.45, 1.64], [7.55, 2.63, 8.04], [11.06, 6.39, 6.14], [7.83, 5.89, 8.34], [7.33, 9.81, 6.32], [4.83, 9.31, 6.45], [10.28, 0.22, 9.75], [5.66, 8.5, 9.76], [3.65, 1.9, 0.41], [2.32, 4.64, 7.41], [1.75, 0.51, 9.48], [5.94, 1.21, 1.57], [3.09, 5.7, 0.99], [2.28, 5.9, 3.97], [0.72, 9.59, 10.98], [0.3, 4.27, 9.05], [10.33, 9.08, 5.59], [2.35, 0.7, 4.6], [7.88, 0.18, 9.05], [5.63, 3.85, 1.55]], "Si": [[8.87, 10.45, 10.19], [8.86, 3.73, 0.81], [6.79, 1.33, 8.68], [6.5, 2.62, 2.3], [6.65, 5.17, 1.02], [2.25, 6.8, 11.07], [2.42, 10.51, 3.56], [2.1, 10.42, 8.38], [2.44, 1.43, 1.5], [5.04, 1.08, 0.12], [10.79, 10.26, 4.51], [10.1, 7.42, 5.34], [7.68, 6.07, 6.74], [7.22, 8.26, 5.71], [6.41, 7.23, 2.78], [0.65, 0.06, 10.59], [3.83, 5.0, 6.83], [5.82, 10.57, 6.25], [10.22, 6.28, 0.55], [4.29, 9.22, 10.37], [4.42, 6.76, 1.06], [1.53, 1.04, 5.95], [1.8, 4.9, 8.95]], "Y": [[9.67, 10.18, 7.51], [0.67, 3.43, 0.11], [6.24, 3.4, 6.32], [7.68, 7.3, 10.13], [9.67, 1.11, 1.7], [4.84, 3.98, 9.99], [4.45, 7.74, 8.09], [1.1, 4.63, 5.51], [9.09, 4.12, 9.08], [1.09, 7.46, 2.92], [5.16, 10.12, 2.5], [3.77, 4.5, 3.14], [9.06, 4.93, 3.6], [8.71, 8.92, 2.32], [0.11, 8.06, 9.59], [4.31, 7.61, 4.81]]}}, "density": {"method": "The volume that VASP's r²SCAN+rVV10 gave after the learned potential's quench.", "known_error": "It was 4% from the measured density (root mean square) in 45 oxide glasses and dense films.", "g_per_cm3": 3.66}, "thermal_conductivity": {"method": "Calculated by the harmonic theory of Allen and Feldman, in r²SCAN+rVV10 without spin, by our plane-wave PAW DFT code. That relaxed the cell's atoms again at its volume, to 0.003 eV/Å, and found its force constants by perturbation theory, at 500 eV and Γ. They were interpolated to 4×4×4 wavevectors, with the long-ranged forces of the Born charges. A mode's diffusivity sums its couplings to the others by the heat flux, and we gave that sum's delta function a Gaussian's standard deviation of 1.4 meV, which is four spacings of the lower half of the modes. The modes have Bose–Einstein statistics, and the structure is frozen at every temperature. Anharmonicity, the long free paths of sound waves, any electrons' heat and a film's interfaces are left out.", "known_error": "It usually reads low, and it failed its check on films. For about 55 bulk oxide glasses at room temperature, it gave a median 0.8 of the measured value, and 0.65 to 1.1 for eight in ten. About a quarter of those were measured as diffusivities, which we multiplied by our own heat capacities. For 19 oxide and nitride films the median was 0.8 too, but that range was 0.5 to 1.6, and it predicted the changes between one laboratory's films no better than assuming none. In–Zn and In–Ga–Zn oxides read 0.45 to 0.75, and no oxide of Hf or Zr could be checked. Other temperatures are nearly unchecked, and the cold values can be much lower still, as Si₃N₄'s was at 100 K.", "at_300_k_w_per_m_k": 0.73, "along_x_y_and_z_at_300_k_w_per_m_k": [0.726, 0.702, 0.761], "by_temperature_w_per_m_k": {"100 K": 0.371, "150 K": 0.509, "200 K": 0.607, "250 K": 0.677, "300 K": 0.73, "400 K": 0.8, "500 K": 0.842, "600 K": 0.869}}, "dielectric_response": {"method": "Perturbation theory in r²SCAN+rVV10 by our DFT code, on a shifted 2×2×2 mesh, with the ions' part from the harmonic modes at Γ. One soft mode can dominate that part in a cell.", "known_error": "These weren't themselves checked against measurements. In 356 oxide cells both constants were a median 2% above those of a method in VASP, whose static constant erred by about 25% against measured oxides. That one was 1.6 to 1.8 times too high for five of nine films with much La or Zr, and only 0.4 to 0.6 of the four highest measured constants, those of Nb₂O₅, SrTa₂O₆, LaLuO₃ and a bismuth borate.", "electronic_dielectric_constant": 3.61, "static_dielectric_constant": 10.9, "mean_born_charges_e": {"B": 1.35, "N": -2.4, "O": -2.07, "Si": 3.13, "Y": 3.61}}, "notes_on_the_results": {"caution": ["In this cell, as last relaxed in r²SCAN+rVV10 by our DFT code, boron has only two neighbours within 2 Å at 2 of 2 sites. The learned potential's fast quench often leaves such atoms, which a real glass needn't have. In r²SCAN+rVV10, cells with them typically have a harmonic mode at 1,800 to 2,100 cm⁻¹, which cells without them lack."]}, "run_times": ["r²SCAN+rVV10 relaxation, perturbation theory with a field and Allen–Feldman sums in our DFT code (101 atoms): 453 s on 16 vCPUs (AMD EPYC)."]}